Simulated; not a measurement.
{"formula": "Ca3Si2P4", "space_group": "P2_1/c", "property": "Seebeck coefficient against doping and temperature", "of": {"carriers": "holes"}, "method": {"name": "Boltzmann equation at a constant relaxation time, on r²SCAN's bands with spin–orbit coupling", "program": "The DFT code and BoltzTraP2 26.3.1", "known_error": "In our only tests with gaps over 1 eV in r²SCAN, on three oxides and TiCoSb, whose gaps reach 2.2 eV, it fell short of all 14 measured coefficients, typically by a third. Our checks add no k-points between the lines that a note describes, so a value can occasionally be off by several times what they show, above all where many bands cross near an edge, as in a supercell."}, "notes": ["Each mass is that of one parabolic band with as many holes and the same conductivity or Seebeck coefficient. Those are of the holes alone, and count the undoped crystal's own among them.", "The values without an axis are for grains of all orientations side by side. In so low a symmetry the axes are the conductivity's principal ones, which are found anew at each doping and temperature.", "While one sign of carrier conducts, the coefficient depends on how the relaxation time changes with energy, and not on its length. The second set of values has scattering in proportion to the density of states, which in doped crystals missed measurements by more, nearly always falling short, and sometimes had the wrong sign.", "The highest power factor is sought among the dopings of 10¹⁷ to 10²¹ per cm³ that give the coefficient the carriers' own sign, and leave the Fermi level within 0.5 eV of the gap.", "Doping only moves the Fermi level in the static crystal's bands, which is crude at 10²¹ per cm³. Phonon drag and polarons are left out, and whether the crystal can be so doped or so heated isn't calculated.", "The remaining notes are on the crystal's structure and ground state.", "The gap in r²SCAN is typically 20 to 30% too narrow, by our tests."], "caution": "Some of these results are doubtful; see the notes after them.", "values": {"net_doping_per_cm3": [1e+18, 1e+19, 1e+20, 1e+21], "seebeck_coefficient_microvolt_per_K": {"300 K": [461, 266, 97, 32], "600 K": [548, 352, 166, 62], "900 K": [580, 412, 223, 91]}, "seebeck_coefficient_with_scattering_by_density_of_states_microvolt_per_K": {"300 K": [419, 225, 62, -39], "600 K": [496, 299, 112, -31], "900 K": [530, 346, 153, -9]}, "seebeck_coefficient_by_axis_microvolt_per_K": {"best conducting": {"300 K": [457, 262, 94, 51], "600 K": [540, 342, 156, 91], "900 K": [578, 394, 202, 118]}, "second": {"300 K": [453, 258, 89, null], "600 K": [537, 340, 160, null], "900 K": [570, 418, 246, null]}, "third": {"300 K": [486, 290, 115, 27], "600 K": [579, 382, 190, 54], "900 K": [593, 430, 224, 84]}}, "conductivity_over_relaxation_time_1e18_per_ohm_m_s": {"300 K": [0.037, 0.37, 3.5, 18], "600 K": [0.033, 0.33, 3.1, 17], "900 K": [0.028, 0.27, 2.5, 15]}, "conductivity_over_relaxation_time_by_axis_1e18_per_ohm_m_s": {"best conducting": {"300 K": [0.049, 0.48, 4.4, 24], "600 K": [0.042, 0.41, 3.7, 22], "900 K": [0.033, 0.32, 2.9, 20]}, "second": {"300 K": [0.041, 0.41, 3.5, null], "600 K": [0.034, 0.34, 3.0, null], "900 K": [0.028, 0.27, 2.5, null]}, "third": {"300 K": [0.022, 0.23, 2.6, 14], "600 K": [0.025, 0.25, 2.5, 13], "900 K": [0.024, 0.23, 2.2, 12]}}, "undoped_seebeck_coefficient_microvolt_per_K": {"600 K": -246, "900 K": -240}, "undoped_seebeck_coefficient_with_scattering_by_density_of_states_microvolt_per_K": {"600 K": 210, "900 K": 43}, "undoped_seebeck_coefficient_by_axis_microvolt_per_K": {"best conducting": {"600 K": -484, "900 K": -429}, "second": {"600 K": -364, "900 K": -241}, "third": {"600 K": null, "900 K": null}}, "undoped_conductivity_over_relaxation_time_1e18_per_ohm_m_s": {"600 K": 0.00011, "900 K": 0.0076}, "undoped_conductivity_over_relaxation_time_by_axis_1e18_per_ohm_m_s": {"best conducting": {"600 K": 0.00015, "900 K": 0.01}, "second": {"600 K": 9.5e-05, "900 K": 0.0069}, "third": {"600 K": 8.7e-05, "900 K": 0.0057}}, "undoped_carriers_of_each_sign_per_cm3": {"600 K": 1300000000000000.0, "900 K": 1e+17}, "fermi_level_below_the_valence_band_top_eV": {"300 K": [-0.08, -0.01, 0.09, 0.34], "600 K": [-0.21, -0.08, 0.06, 0.31], "900 K": [-0.37, -0.19, 0.01, 0.28]}, "conductivity_mass_in_electron_masses": {"300 K": [0.75, 0.76, 0.81, 1.6], "600 K": [0.84, 0.85, 0.91, 1.7], "900 K": [1.0, 1.0, 1.1, 1.9]}, "seebeck_mass_in_electron_masses": {"300 K": [0.78, 0.77, 0.75, 1.1], "600 K": [0.77, 0.77, 0.77, 1.1], "900 K": [0.82, 0.82, 0.84, 1.1]}, "highest_power_factor_over_relaxation_time_1e10_W_per_m_K2_s": {"300 K": 3.6, "600 K": 8.6, "900 K": 14}, "doping_at_that_power_factor_per_cm3": {"300 K": 5e+19, "600 K": 1e+20, "900 K": 3e+20}, "seebeck_coefficient_at_that_power_factor_microvolt_per_K": {"300 K": 147, "600 K": 153, "900 K": 151}, "gap_of_these_bands_eV": 1.14}, "structure": {"cell": {"a": 7.092, "b": 17.241, "c": 6.931, "beta": 111.77}, "sites": [["Ca", "4e", 0.2168, 0.1837, 0.012], ["Ca", "4e", 0.256, 0.0623, 0.5117], ["Ca", "4e", 0.2613, 0.5581, 0.5046], ["Si", "4e", 0.212, 0.6282, 0.0287], ["Si", "4e", 0.316, 0.7416, 0.9145], ["P", "4e", 0.0102, 0.5615, 0.7563], ["P", "4e", 0.0453, 0.686, 0.2216], ["P", "4e", 0.4927, 0.5681, 0.2389], ["P", "4e", 0.4992, 0.6994, 0.7234]], "relaxed_in": "r²SCAN", "starting_structure": "a calculated one from the Materials Project"}, "ground_state": {"method": "r²SCAN", "program": "dft", "energy_above_hull_meV_per_atom": 0, "magnetic_order": "none"}, "notes_on_the_results": {"notes": ["The undoped crystal's own electrons and holes change the coefficient by 10 μV/K or more up to 10¹⁸ per cm³ at 900 K, and the second set's often at heavier doping and lower temperature too. Those values hang on the gap, and on giving electrons and holes the same relaxation time. r²SCAN usually makes a gap too narrow. HSE06 gives these bands a gap of 1.52 eV.", "The bands have a gap of 1.14 eV, against a gap of 1.14 eV without spin–orbit coupling.", "The sums count the calculated bands' states within 1.2 eV of the band edges, with BoltzTraP2's limit on the Fermi function's argument (fd._FD_XMAX) set to 60. For the second set, our script finds the mean squared velocity at each energy in bins of 0.005 meV, on up to eight randomly shifted k-meshes.", "BoltzTraP2 interpolated the bands from 970 k-points that symmetry leaves distinct, and misses further points near the edges by about 2 meV. The crystal's lattice planes lie up to 17.2 Å apart, so each k-point near a band edge was put on a line of 16 across the zone, at right angles to those planes. As a check, the sums were repeated with lines of half as many, and with a Fourier series that is smoother from one line to the next, each time with other random shifts. That changes the given tables of Seebeck coefficients and conductivities by 4% or less, with a coefficient's size taken as at least 86 μV/K and at most 500. Any that it changes by over 5%, or doesn't give, is null, as is an axis's coefficient wherever its conductivity is. So is any mass or power factor that rests on one, or itself changes by over 10%, or whose best doping isn't settled.", "The undoped values hang on the gap, and the coefficient above all on the assumption that electrons and holes have the same relaxation time. At 600 and 900 K the two sets disagree even in its sign, so the bands alone don't settle it. At 600 K they hold only for a perfect crystal, since a real one's defects can outnumber so few carriers. At 300 K so few carriers cross the gap that they aren't given."]}, "run_times": {"this_property": ["r²SCAN+SOC single point with band energies, 5 runs (36 atoms, 12 k-points): from 16 s (bands at 5 k-points) to 2.0 min (bands at 109 k-points) on 16 vCPUs, summing to 7.2 min.", "r²SCAN+SOC single point with band energies, 4 runs (36 atoms, 12 k-points): from 9.1 min (bands at 160 k-points) to 17 min (bands at 161 k-points) on 16 vCPUs (Intel Xeon), summing to 47 min.", "BoltzTraP2, band interpolation and Boltzmann transport, 3 runs (36 atoms, 23 bands): from 27 s (515 irreducible k-points) to 47 s (970 irreducible k-points) on 4 vCPUs (AMD EPYC), summing to 1.8 min.", "Together these used 14 vCPU-hours."]}}